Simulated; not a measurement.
{"formula": "Cs3Li2UCl9", "space_group": "P-3m1", "property": "effective masses", "method": {"name": "r²SCAN+U without spin–orbit coupling or phonons, as the bare bands' conductivity masses, averaged over each edge's carriers at 300 K", "program": "The DFT code and BoltzTraP2 26.3.1"}, "notes": ["A carrier's mass is the harmonic mean over directions.", "The distance to the next band is the least at one k-point, among the states within 0.1 eV of the edge.", "A density-of-states mass is that of one band with both spins which would hold as many carriers.", "The moments are held in their order, which a real crystal may have lost at 300 K. Another order, even of nearly the same energy, can halve or double a heavy mass.", "Values are capped at 50 mₑ. A heavier mass is only rough, and the interpolation's noise can make it far too light.", "These masses can depend strongly on the U, and with the same U two codes differed by a quarter in one of our tests. Real carriers in such a crystal may hop as small polarons, which are left out.", "In reality an actinide's 5f bands are much changed by spin–orbit coupling and by correlation, which are left out, so the figures for any edge that is made of them are only a rough guide.", "The remaining notes are on the crystal's structure and ground state.", "The ground state's moments on uranium are the spins alone, without the orbital moments that spin–orbit coupling brings. The real moments on uranium, and their order, may be quite different, or they may vanish.", "In our tests on UO₂, CeO₂ and CeF₃, the gap in r²SCAN+U was about 1 to 3 eV too narrow (against the measured gaps in Chen and Kaltsoyannis, J. Phys. Chem. C 126, 11426, 2022; Lukens et al., Chemical Science, 2023; and Itoh et al., Journal of Luminescence, 2009).", "With spin–orbit coupling a gap in r²SCAN+U is usually too narrow, so it needn't be nearer the real one than the gap without.", "r²SCAN+U can choose the wrong magnetic order, or give one to a crystal that really has none."], "caution": "Some of these results are doubtful; see the notes after them.", "values": {"electron_mass_mₑ": 13, "electron_masses_by_direction_mₑ": {"in the ab plane": 9.7, "along c": 46}, "electron_density_of_states_mass_mₑ": 8.1, "effective_density_of_conduction_states_at_300_K_per_cm3": 5.8e+20, "conduction_bottom_at": "M", "distance_to_the_next_conduction_band_of_its_spin_eV": 0.0, "distance_to_the_conduction_bottom_of_the_other_spin_eV": 0.93, "hole_mass_mₑ": 24, "hole_masses_by_direction_mₑ": {"in the ab plane": 16, "along c": "over 50"}, "hole_density_of_states_mass_mₑ": 6.3, "effective_density_of_valence_states_at_300_K_per_cm3": 4e+20, "valence_top_at": "Γ", "distance_to_the_next_valence_band_of_its_spin_eV": 0.06, "distance_to_the_valence_top_of_the_other_spin_eV": 0.65}, "structure": {"cell": {"a": 7.442, "c": 9.404}, "sites": [["Cs", "1a", 0, 0, 0], ["Cs", "2d", "1/3", "2/3", 0.3034], ["Li", "2d", "1/3", "2/3", 0.9017], ["U", "1b", 0, 0, 0.5], ["Cl", "3e", 0.5, 0, 0], ["Cl", "6i", 0.1658, 0.8342, 0.6627]], "relaxed_in": "r²SCAN+U (U = 1 eV on uranium)", "starting_structure": "a calculated one from the Alexandria database"}, "ground_state": {"method": "r²SCAN+U", "program": "dft", "energy_above_hull_meV_per_atom": 15, "magnetic_order": "ferromagnetic", "kind_of_order_is_decided_in_this_method": false}, "notes_on_the_results": {"notes": ["Holes, whose edge lies at Γ: 16.5 mₑ in the ab plane and 280 along c, with a harmonic mean of 24.0. Their density-of-states mass, that of one band with both spins which would hold as many carriers as all their valleys do, is 6.30 mₑ. At the edge's own wavevector, the next band of its spin lies 0.14 eV lower. Among the states within 0.1 eV of the edge, that vertical distance falls to about 0.06 eV. The other spin's edge lies about 0.65 eV lower.", "The gap of these bands, 1.84 eV, is well under HSE06's, 3.22, so their edges may be other states than the real ones, or have other shapes.", "The remaining notes are on the crystal's structure and ground state.", "The magnetic order is undecided, since the lowest states are too close to rank with confidence. The spins lie 7.4 Å or more apart and hardly couple, so they would be paramagnetic at all but the lowest temperatures.", "The gap depends on the order: in r²SCAN+U and on the same k-points, another state, with opposed spins and no net moment, has a gap that is 0.07 eV wider."], "on_the_method": {"known_error": "We have no test on magnets or on bands as narrow as its electrons' and holes', whose masses depend strongly on the functional and the U, and whose real carriers often hop as small polarons."}}, "run_times": {"this_property": ["r²SCAN+U single point with band energies, 5 runs (15 atoms, 144 k-points, spin-polarised): from 24 s (bands at 104 k-points) to 2.5 min (bands at 320 k-points) on 16 vCPUs, summing to 6.2 min.", "BoltzTraP2, band interpolation and Boltzmann transport (15 atoms, 4 bands, 101 irreducible k-points): 2 s on 4 vCPUs (Intel Xeon).", "Together these used 99 vCPU-minutes."]}}